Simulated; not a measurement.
{"formula": "SrSc2O4", "space_group": "Pnma", "property": "vacancy", "of": {"defect": "Sr vacancy", "charge": 0}, "method": {"name": "r²SCAN supercell, relaxed in a fixed cell", "program": "our DFT code", "known_error": "In 25 pure metals the vacancy's energy was 0.3 eV from the measured one on average and up to 1.1 eV off, and five vacancies other than O's in compounds with a gap were 0.2 to 1.1 eV too low; no alloy or metallic compound was checked, and of magnetic compounds only two oxides, whose O vacancies were 0.3 and 0.9 eV too high."}, "notes": ["It is in a supercell of 112 atoms that repeats every 11.6 Å.", "In the compound the chemical potential of Sr is at most its element's, and wherever it is lower, the vacancy costs less by as much.", "Only the neutral defect was calculated, though in a crystal with a gap a charged one may cost less.", "The remaining notes are on the crystal's structure and ground state.", "The gap in r²SCAN is typically 20 to 30% too narrow, by our tests."], "caution": "Some of these results are doubtful; see the notes after them.", "structure": {"cell": {"a": 9.696, "b": 3.186, "c": 11.295}, "sites": [["Sr", "4c", 0.2447, 0.25, 0.1537], ["Sc", "4c", 0.0697, 0.25, 0.39], ["Sc", "4c", 0.0787, 0.25, 0.8939], ["O", "4c", 0.0745, 0.25, 0.5737], ["O", "4c", 0.2925, 0.25, 0.8403], ["O", "4c", 0.3835, 0.25, 0.5205], ["O", "4c", 0.4782, 0.25, 0.2834]], "relaxed_in": "r²SCAN", "starting_structure": "a calculated one from the Alexandria database"}, "values": {"formation_energy_with_its_atom_put_in_its_element_eV": 8.25, "the_same_with_no_atom_moved_eV": 9.98, "element_as": "fcc Sr (space group Fm-3m, ferromagnetic in r²SCAN, unlike the real metal; the moments lower that metal by about 8 meV per Sr atom)", "change_of_net_moment_muB": 0.0}, "ground_state": {"method": "r²SCAN", "program": "our DFT code", "energy_above_hull_meV_per_atom": 0, "magnetic_order": "none"}, "notes_on_the_results": {"notes": ["Relaxing moves the nearest atoms: 8 O by 0.11 Å outwards on average.", "The crystal's gap in r²SCAN is 4.01 eV, and the vacancy leaves 2.0 holes in the valence band or near it. Electrons or holes crowd the band of so small a cell, and an estimate of that, 0.22 eV, has been taken off the energy. Even so, the vacancy's energy can lie 0.5 eV from a lone one's.", "Many real oxides, nitrides and halides trap a hole on one or two anions beside a cation's vacancy, and a functional without exact exchange tends to spread it. So such a vacancy's empty levels may lie much deeper in the gap, and nothing here shows that it is a shallow acceptor.", "A learned potential (PET-OMat) gave DFT its first guess, and found no other low minimum by pushing the atoms around this vacancy. Four further starting structures for DFT had a new bond between two of the vacancy's anions. Those gave no clearly lower form. Also relaxed: the same site from a starting structure with bonded anions, 0.33 eV higher (its largest move is O's 1.28 Å and its shortest new contact is O–O at 1.50 Å); the same site from a starting structure with bonded anions, 0.47 eV higher (its largest move is O's 1.20 Å and its shortest new contact is O–O at 1.50 Å); the same site from a starting structure with bonded anions, 0.64 eV higher (its largest move is O's 1.30 Å and its shortest new contact is O–O at 1.50 Å); the same site from a starting structure with bonded anions, 1.12 eV higher.", "The remaining notes are on the crystal's structure and ground state.", "Only estimates put some other structures of this formula higher, so one may still be lower. They rest partly on a stored DFT result in ABINIT's r²SCAN, shifted by a fit to the scale of our DFT code's r²SCAN, and partly on a structure that a learned potential relaxed, and DFT didn't."]}, "run_times": {"this_property": ["The learned potential PET-OMat, relaxations of a supercell with a vacancy (111 atoms, 1 defect position): 52 s on 16 vCPUs (AMD EPYC).", "Our DFT code, r²SCAN relaxation in a fixed cell, 6 runs (4 k-points): from 27 s (111 atoms, 4 steps) to 72 s (111 atoms, 12 steps) on 16 vCPUs (AMD EPYC), summing to 5.3 min.", "Our DFT code, r²SCAN single point, 12 runs (111 atoms): from 24 s (4 k-points) to 57 s (4 k-points, spin-polarised) on 16 vCPUs (AMD EPYC), summing to 9.0 min.", "Our DFT code, r²SCAN single point, 2 runs (28 atoms): 12 s (16 k-points) and 22 s (64 k-points) on 4 vCPUs (AMD EPYC).", "Together these used 4.1 vCPU-hours.", "Its runs, timed or not, include those on the perfect crystal, but not any shared ones behind its element's energy."]}}